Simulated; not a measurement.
{"formula": "LiLa(CO3)2", "space_group": "C2/c", "property": "large polarons", "method": {"name": "r²SCAN, by Fröhlich's model and Feynman's solution of it, from the band masses, the Born charges and the vibrations at Γ", "program": "dft", "known_error": "In our tests on six simple semiconductors and halides, the electrons' coupling lay within 20% of the value that follows from measurements in five (listed by Devreese, arXiv:cond-mat/0004497) and was half of it in CuCl (whose measured phonon we took from memory), and holes, edges of d or f bands and compounds of Pb, Bi or Po weren't tested."}, "notes": ["Masses are in electron masses, at the polar phonons' energy from each band edge, and α is the Fröhlich coupling. The model leaves out short-range forces, which can trap a carrier whatever its α.", "Here k is in the reciprocal vectors of the cell that is given.", "The remaining notes are on the crystal's structure and ground state.", "The gap in r²SCAN is typically 20 to 30% too narrow, by our tests."], "values": {"electron_frohlich_coupling": 12.1, "electron_polaron_binding_meV": null, "electron_polaron_mass_m_e": null, "hole_frohlich_coupling": 8.86, "hole_polaron_binding_meV": null, "hole_polaron_mass_m_e": null, "mean_longitudinal_polar_phonon_meV": 57}, "structure": {"cell": {"a": 10.175, "b": 7.874, "c": 6.884, "beta": 124.78}, "sites": [["Li", "4e", 0, 0.2475, 0.25], ["La", "4e", 0, 0.8053, 0.25], ["C", "8f", 0.2321, 0.4425, 0.6273], ["O", "8f", 0.1211, 0.0852, 0.1961], ["O", "8f", 0.1237, 0.3308, 0.5592], ["O", "8f", 0.2029, 0.4147, 0.0211]], "relaxed_in": "r²SCAN", "starting_structure": "a calculated one from the Materials Project"}, "ground_state": {"method": "r²SCAN", "program": "dft", "energy_above_hull_meV_per_atom": 0, "magnetic_order": "none"}, "notes_on_the_results": {"notes": ["ε∞ is 3.02 and ε₀ is 9.33, and 1/ε∞ − 1/ε₀, as a mean over directions, is 0.224. The longitudinal polar modes that screen most lie between 28 and 196 meV. One mean stands for them only roughly.", "Electrons, at the zone-boundary point k = (1, 0, 0): the conductivity mass is 15, and α uses ⟨√m⟩² = 10. Summed over the polar modes, α is 12.08, and with a mean phonon of 56 meV the length √(ħ/2mω) is 2.5 Å. The polaron is bound by 1030 meV, and its mass is 4800. By direction and band, the masses run from about 5.8 to 20 or more, so one mass stands for them only roughly. The polaron's binding and mass count as no value, since so strongly coupled a carrier may well trap itself and hop, which a large polaron's model doesn't describe. Many carriers would lie further from the edge than the band was followed, so the conductivity mass and the polaron's mass are rough.", "Holes, at a point near k = (0, 0.66, 0): the conductivity mass is 6.7, and α uses ⟨√m⟩² = 5.7. Summed over the polar modes, α is 8.86, and with a mean phonon of 57 meV the length √(ħ/2mω) is 3.4 Å. The polaron is bound by 634 meV, and its mass is 510. With the band's anisotropy, the coupling adds to the polaron's mass, to first order, as α = 10.43 would in a round band. By direction and band, the masses run from about 2.7 to 14 or more, so one mass stands for them only roughly. The polaron's binding and mass count as no value, since so strongly coupled a carrier may well trap itself and hop, which a large polaron's model doesn't describe. Many carriers would lie further from the edge than the band was followed, so the conductivity mass and the polaron's mass are rough.", "Each band within 0.12 eV of an edge is calculated out to 0.4 Å⁻¹ from it, and interpolated smoothly between the calculated directions. The conductivity mass is from the carriers' mean squared speed in those bands, by Boltzmann's weights. Their kT is set to two fifths of the phonons' energy, so that a parabolic band's current would be carried at that energy.", "For the coupling and the range of masses, a band is taken as a parabola in each direction, which understates α and the polaron's mass where it flattens further out. Where it doesn't reach the phonons' energy, the parabola is fitted where it comes nearest to that, and is rough. In the coupling, a split-off band counts by its Boltzmann factor at 300 K, or is left out if it's over 0.04 eV away and flat in some direction. A polaron's mass is the conductivity mass times the factor that Feynman's whole solution gives for the ellipsoid that best fits its band."]}, "run_times": {"this_property": ["r²SCAN DFPT Γ-point phonons, permittivity and Born charges with their ground state (20 atoms, 48 k-points, further k-points of its own for the field's response): 35 s on 16 vCPUs (Intel Xeon).", "r²SCAN single point with band energies, 2 runs (20 atoms, 48 k-points): 9 s (bands at 196 k-points) and 12 s (bands at 105 k-points) on 16 vCPUs (Intel Xeon).", "r²SCAN single point with band energies, 3 runs (20 atoms, 48 k-points): from 5 s to 6 s (both of those: bands at 15 k-points) on 4 vCPUs (AMD EPYC), summing to 17 s.", "Together these used 16 vCPU-minutes."]}}